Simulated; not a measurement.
{"formula": "Mg2RhGa6", "space_group": "P-3m1", "property": "optical response and colour of a metal", "method": {"name": "r²SCAN", "program": "dft", "known_error": "In our tests on 21 metals, its reflectance near 633 nm missed the measured one by 4 percentage points in the median, but by 19 to 28 in copper, TiN and AuAl₂, and in an earlier test by 38 in VN."}, "notes": ["The spectrum is that of independent particles, without local fields or spin–orbit coupling. The free electrons' damping isn't calculated, but taken as 0.1 eV. The transitions between bands are smeared by 0.1 eV, and their lifetimes, which would smooth peaks and dips, are left out.", "A reflectance is a flat surface's at normal incidence, and the colour is that of its mirror reflection in daylight. They and ε are means over polarisations. The film is free-standing and has that mean ε, and the sunlight is AM1.5G. The sphere is far smaller than the wavelength, and a value for a range is a mean over photon energy. The dip is the lowest clear local minimum from 390 to 750 nm, and its place is only rough.", "The lowest plasmon is taken as the first energy at which ε₁ rises through zero with an ε₂ under 2, or under 5 if that zero is sharp. The strongest peak of energy loss can lie far higher. Over 8 eV ε₁ often grazes zero, so the plasmon can be many eV wide, and another zero could have counted. Its energy hasn't been tested against measurement."], "structure": {"cell": {"a": 5.333, "c": 6.257}, "sites": [["Mg", "2d", "1/3", "2/3", 0.0779], ["Rh", "1a", 0, 0, 0], ["Ga", "6i", 0.1692, 0.8308, 0.6722]], "relaxed_in": "r²SCAN", "starting_structure": "a calculated one from the Alexandria database"}, "values": {"unscreened_plasma_energy_of_free_electrons_eV": 5.31, "least_unscreened_plasma_energy_over_polarisations_eV": 4.87, "polarisation_of_plasmon_and_onset": "across c", "lowest_plasmon_eV": 14.62, "interband_onset_eV": null, "reflectance_percent": {"450 nm": 61, "550 nm": 65, "633 nm": 64, "650 nm": 65}, "permittivity_at_633_nm": {"ε1": -7.8, "ε2": 26}, "dip_in_reflectance": {"wavelength_nm": 480, "reflectance_percent": 61}, "interband_ε2": {"0.5 eV": 64, "0.75 eV": 60, "1 eV": 55, "1.25 eV": 46, "1.5 eV": 45, "2 eV": 27, "3 eV": 19, "5 eV": 6.4}, "plasmonic_quality_−ε1/ε2_at_633_nm": 0.29, "colour_CIELAB": {"L*": 84, "a*": 0, "b*": 2, "C*": 3}, "sunlight_absorbed_by_an_opaque_piece_percent": 32, "daylight_through_a_10_nm_film_percent": 16, "width_of_hyperbolic_range_eV": 0.0, "absorption_of_a_small_sphere_in_water_um2_per_um3": {"400 to 700 nm": 11, "700 to 1350 nm": 3.1}, "mean_interband_ε2_from_800_to_2500_nm": 53}, "ground_state": {"method": "r²SCAN", "program": "dft", "energy_above_hull_meV_per_atom": 61, "magnetic_order": "none"}, "notes_on_the_results": {"notes": ["The free electrons' plasma energy is 5.31 eV (5.5 across c and 4.9 along c). The plasmon is given for light polarised across c, where the crystal conducts best. With the transitions between bands, the lowest plasmon lies at 14.62 eV, where that polarisation's ε₁ rises through zero and ε₂, with the free electrons' part, is 0.26.", "For light polarised across c, the ε₂ of the transitions between bands is already over 1 at 0.3 eV, the lowest energy that is looked at, so no onset is given. A clear window, in which it stays under 1 just above the plasmon, is looked for only where the plasmon lies under 5 eV.", "At 633 nm, by axis, ε is −12 + 26i across c and 0.19 + 28i along c. Depending on the polarisation, it reflects 67% across c and 59% along c, a contrast of 8 points.", "The absorption of a small sphere of it in water has no strong, clear peak between 0.5 and 5 eV, but rises to 65 μm² per μm³ by 5 eV. The sphere's plasmon needs ε₁ near −3.5 and a small ε₂.", "From 1.14 eV to 1.54 eV, ε₁ is negative for one polarisation and positive for another, and that is the widest of several such stretches. But to count as hyperbolic it has to be larger in size than ε₂ in both, and no such range is 0.05 eV wide. Within that stretch it comes nearest at 1.36 eV, where ε is −15 + 56i across c and 9.8 + 37i along c."]}, "run_times": {"this_property": ["r²SCAN single point with independent-particle optics (9 atoms, 448 k-points, 111 bands, k·p interpolation between the k-points): 95 s on 4 vCPUs (AMD EPYC)."]}}